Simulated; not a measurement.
{"formula": "YHfAl4", "space_group": "F-43m", "property": "optical response and colour of a metal", "method": {"name": "r²SCAN", "program": "dft", "known_error": "In our tests on 21 metals, its reflectance near 633 nm missed the measured one by 4 percentage points in the median, but by 19 to 28 in copper, TiN and AuAl₂, and in an earlier test by 38 in VN."}, "notes": ["The spectrum is that of independent particles, without local fields or spin–orbit coupling. The free electrons' damping isn't calculated, but taken as 0.1 eV. The transitions between bands are smeared by 0.1 eV, and their lifetimes, which would smooth peaks and dips, are left out.", "A reflectance is a flat surface's at normal incidence, and the colour is that of its mirror reflection in daylight. They and ε are means over polarisations. The film is free-standing and has that mean ε, and the sunlight is AM1.5G. The sphere is far smaller than the wavelength, and a value for a range is a mean over photon energy.", "The lowest plasmon is taken as the first energy at which ε₁ rises through zero with an ε₂ under 2, or under 5 if that zero is sharp. The strongest peak of energy loss can lie far higher. Over 8 eV ε₁ often grazes zero, so the plasmon can be many eV wide, and another zero could have counted. Its energy hasn't been tested against measurement."], "structure": {"cell": {"a": 7.64}, "sites": [["Y", "4a", 0, 0, 0], ["Hf", "4c", 0.25, 0.25, 0.25], ["Al", "16e", 0.6246, 0.6246, 0.6246]], "relaxed_in": "r²SCAN", "starting_structure": "a calculated one from the Alexandria database"}, "values": {"unscreened_plasma_energy_of_free_electrons_eV": 3.17, "lowest_plasmon_eV": 15.35, "interband_onset_eV": null, "reflectance_percent": {"450 nm": 60, "550 nm": 64, "633 nm": 60, "650 nm": 59}, "permittivity_at_633_nm": {"ε1": 9.0, "ε2": 37}, "interband_ε2": {"0.5 eV": 38, "0.75 eV": 31, "1 eV": 26, "1.25 eV": 30, "1.5 eV": 35, "2 eV": 38, "3 eV": 16, "5 eV": 9.4}, "colour_CIELAB": {"L*": 83, "a*": -2, "b*": 3, "C*": 3}, "sunlight_absorbed_by_an_opaque_piece_percent": 41, "daylight_through_a_10_nm_film_percent": 12, "absorption_of_a_small_sphere_in_water_um2_per_um3": {"400 to 700 nm": 11, "700 to 1350 nm": 3.0}, "mean_interband_ε2_from_800_to_2500_nm": 31}, "ground_state": {"method": "r²SCAN", "program": "dft", "energy_above_hull_meV_per_atom": 43, "magnetic_order": "none"}, "notes_on_the_results": {"notes": ["The mean ε₁ first rises through zero at 0.50 eV, but with an ε₂ of 46 that is too damped to count as a plasmon. The lowest zero that is sharp, or has little loss, is the plasmon at 15.35 eV.", "Up to 8 eV, the mean ε₂ of the transitions between bands has local peaks of 42 at 1.6 eV and 20 at 3.8 eV. It is already over 1 at 0.3 eV, the lowest energy that is looked at, so no onset is given. A clear window, in which it stays under 1 just above the plasmon, is looked for only where the plasmon lies under 5 eV.", "The absorption of a small sphere of it in water has no strong, clear peak between 0.5 and 5 eV, but rises to 50 μm² per μm³ by 5 eV. The sphere's plasmon needs ε₁ near −3.5 and a small ε₂."]}, "run_times": {"this_property": ["r²SCAN single point with independent-particle optics (6 atoms, 8×8×8 k-mesh, 69 bands, k·p interpolation between the k-points): 23 s on 4 vCPUs (AMD EPYC)."]}}